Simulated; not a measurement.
{"material": "amorphous Sc₀.₆B₀.₄O₁.₅ on 4H-SiC", "family": "amorphous insulators on GaN and silicon carbide", "design": {"channel": "4H-SiC", "host": "Sc", "guest": "B", "share": 0.4, "nitrogen": 0}, "what": "one periodic stack of amorphous Sc₀.₆B₀.₄O₁.₅ and 4H-SiC(0001), with two interfaces", "formula": "Sc25B17C120H24O75Si120", "method": "Quenched from the melt with the learned potential PET-MAD, and partly relaxed in r²SCAN with the channel's inner planes held. The barriers use this stack's line-up, HSE06 edges for the channel, and dielectric-dependent PBE0 edges for the vibrating glass. The channel is two mirrored halves, whose backs are capped with hydrogen and face each other across a gap.", "check_against_measurements": {"summary": "Barriers for holes were compared with 18 photoemission values from three groups, mostly of simple oxides on GaN. A change of insulator within one group's values was 0.63 eV off, against 1.03 eV for predicting no change, but among the metal oxides alone it was hardly better than predicting no change. Barriers for electrons failed the same check (1.6 eV off, no better than no change), and oxynitrides, the interface's own dipole and the other properties are unchecked.", "properties": {"barrier for holes": {"bar": "missed, with an error in a change of 0.63 eV, where 0.5 was allowed and predicting no change gives 1.03", "least_change_taken_as_resolved": "0.65 eV"}}, "failed": {"barrier for electrons": "an error in a change of 1.63 eV, against a bar of 0.50 and 1.60 for predicting no change"}}, "known_limit": "Against 12 measured cases on GaN and SiC, ten of this method's conduction edges were within about 0.8 eV, as often high as low. MgO's was about 3 eV too low, and that of an oxide of Al and Ti 1.5 eV too high. So a change in the barrier for electrons between insulators was no better than predicting none.", "caveats": ["By our own rule, a cell is partly crystallised if its cations' strongest Bragg peak is over half a perfect crystal's. Glassy ones have 0.15 to 0.4 of it, and some lie between.", "The hybrid's gaps of these glasses can miss those of real films by about 2 eV either way. Silica's is 9.9 eV against a measured 8.9 (Afanas'ev and Stesmans, 2000), and MgO's barriers on GaN are 2.3 eV for holes and 0.1 for electrons, against a measured 1.2 and 2.8 (Supardan and colleagues, 2019)."], "quench_ps": 13.8, "partly_crystallised": false, "strongest_bragg_peak_of_the_cations": 0.223, "barriers_ev": {"electrons": 1.098, "holes": 2.761}, "r2scan_gap_at_one_k_point_ev": 3.013, "largest_force_left_ev_angstrom": 0.052, "structure_from_learned_potential": {"lattice_angstrom": [[9.228, 5.328, 0.0], [-9.228, 5.328, 0.0], [0.0, 0.0, 43.312]], "sites_fractional": [["Si", 0.0019, 0.505, 0.6332], ["Si", 0.1705, 0.8425, 0.634], ["Si", 0.0012, 0.0064, 0.6344], ["Si", 0.1687, 0.339, 0.6336], ["Si", 0.3376, 0.6721, 0.6332], ["Si", 0.3367, 0.1719, 0.6319], ["Si", 0.5012, 0.504, 0.6318], ["Si", 0.6669, 0.8388, 0.6331], ["Si", 0.5025, 0.0055, 0.6327], ["Si", 0.6696, 0.3393, 0.633], ["Si", 0.8353, 0.6733, 0.6328], ["Si", 0.8348, 0.1719, 0.6336], ["C", 0.1696, 0.6728, 0.6197], ["C", 0.3352, 0.0047, 0.6178], ["C", 0.1678, 0.171, 0.619], ["C", 0.335, 0.5048, 0.6183], ["C", 0.5013, 0.8373, 0.6181], ["C", 0.5031, 0.3382, 0.618], ["C", 0.6682, 0.6717, 0.6185], ["C", 0.8349, 0.0043, 0.619], ["C", 0.6691, 0.1725, 0.6187], ["C", 0.8359, 0.5058, 0.6187], ["C", 0.0025, 0.8395, 0.6193], ["C", 0.0014, 0.338, 0.6186], ["Si", 0.1673, 0.6679, 0.5752], ["Si", 0.3334, 0.0004, 0.5746], ["Si", 0.1663, 0.1671, 0.575], ["Si", 0.3334, 0.5008, 0.5747], ["Si", 0.5001, 0.8337, 0.5747], ["Si", 0.5005, 0.3339, 0.5745], ["Si", 0.667, 0.6677, 0.5747], ["Si", 0.8337, 0.0007, 0.5751], ["Si", 0.6671, 0.1677, 0.5749], ["Si", 0.8337, 0.5008, 0.5748], ["Si", 0.0006, 0.8347, 0.5751], ["Si", 0.0001, 0.334, 0.575], ["C", 0.1667, 0.5, 0.5602], ["C", 0.3333, 0.8333, 0.5602], ["C", 0.1667, 1.0, 0.5602], ["C", 0.3333, 0.3333, 0.5602], ["C", 0.5, 0.6667, 0.5602], ["C", 0.5, 0.1667, 0.5602], ["C", 0.6667, 0.5, 0.5602], ["C", 0.8333, 0.8333, 0.5602], ["C", 0.6667, 1.0, 0.5602], ["C", 0.8333, 0.3333, 0.5602], ["C", 0.0, 0.6667, 0.5602], ["C", 0.0, 0.1667, 0.5602], ["Si", 0.1667, 0.5, 0.5165], ["Si", 0.3333, 0.8333, 0.5165], ["Si", 0.1667, 1.0, 0.5165], ["Si", 0.3333, 0.3333, 0.5165], ["Si", 0.5, 0.6667, 0.5165], ["Si", 0.5, 0.1667, 0.5165], ["Si", 0.6667, 0.5, 0.5165], ["Si", 0.8333, 0.8333, 0.5165], ["Si", 0.6667, 1.0, 0.5165], ["Si", 0.8333, 0.3333, 0.5165], ["Si", 0.0, 0.6667, 0.5165], ["Si", 0.0, 0.1667, 0.5165], ["C", 0.1667, 0.6667, 0.5019], ["C", 0.3333, 0.0, 0.5019], ["C", 0.1667, 0.1667, 0.5019], ["C", 0.3333, 0.5, 0.5019], ["C", 0.5, 0.8333, 0.5019], ["C", 0.5, 0.3333, 0.5019], ["C", 0.6667, 0.6667, 0.5019], ["C", 0.8333, 0.0, 0.5019], ["C", 0.6667, 0.1667, 0.5019], ["C", 0.8333, 0.5, 0.5019], ["C", 0.0, 0.8333, 0.5019], ["C", 0.0, 0.3333, 0.5019], ["Si", 0.1667, 0.6667, 0.4583], ["Si", 0.3333, 0.0, 0.4583], ["Si", 0.1667, 0.1667, 0.4583], ["Si", 0.3333, 0.5, 0.4583], ["Si", 0.5, 0.8333, 0.4583], ["Si", 0.5, 0.3333, 0.4583], ["Si", 0.6667, 0.6667, 0.4583], ["Si", 0.8333, 0.0, 0.4583], ["Si", 0.6667, 0.1667, 0.4583], ["Si", 0.8333, 0.5, 0.4583], ["Si", 0.0, 0.8333, 0.4583], ["Si", 0.0, 0.3333, 0.4583], ["C", 1.0, 0.5, 0.4439], ["C", 0.1667, 0.8333, 0.4439], ["C", 0.0, 0.0, 0.4439], ["C", 0.1667, 0.3333, 0.4439], ["C", 0.3333, 0.6667, 0.4439], ["C", 0.3333, 0.1667, 0.4439], ["C", 0.5, 0.5, 0.4439], ["C", 0.6667, 0.8333, 0.4439], ["C", 0.5, 1.0, 0.4439], ["C", 0.6667, 0.3333, 0.4439], ["C", 0.8333, 0.6667, 0.4439], ["C", 0.8333, 0.1667, 0.4439], ["Si", 1.0, 0.5, 0.4002], ["Si", 0.1667, 0.8333, 0.4002], ["Si", 0.0, 0.0, 0.4002], ["Si", 0.1667, 0.3333, 0.4002], ["Si", 0.3333, 0.6667, 0.4002], ["Si", 0.3333, 0.1667, 0.4002], ["Si", 0.5, 0.5, 0.4002], ["Si", 0.6667, 0.8333, 0.4002], ["Si", 0.5, 1.0, 0.4002], ["Si", 0.6667, 0.3333, 0.4002], ["Si", 0.8333, 0.6667, 0.4002], ["Si", 0.8333, 0.1667, 0.4002], ["C", 0.1667, 0.6667, 0.3856], ["C", 0.3333, 0.0, 0.3856], ["C", 0.1667, 0.1667, 0.3856], ["C", 0.3333, 0.5, 0.3856], ["C", 0.5, 0.8333, 0.3856], ["C", 0.5, 0.3333, 0.3856], ["C", 0.6667, 0.6667, 0.3856], ["C", 0.8333, 0.0, 0.3856], ["C", 0.6667, 0.1667, 0.3856], ["C", 0.8333, 0.5, 0.3856], ["C", 0.0, 0.8333, 0.3856], ["C", 0.0, 0.3333, 0.3856], ["H", 0.1667, 0.6667, 0.3609], ["H", 0.3333, 0.0, 0.3609], ["H", 0.1667, 0.1667, 0.3609], ["H", 0.3333, 0.5, 0.3609], ["H", 0.5, 0.8333, 0.3609], ["H", 0.5, 0.3333, 0.3609], ["H", 0.6667, 0.6667, 0.3609], ["H", 0.8333, 0.0, 0.3609], ["H", 0.6667, 0.1667, 0.3609], ["H", 0.8333, 0.5, 0.3609], ["H", 0.0, 0.8333, 0.3609], ["H", 0.0, 0.3333, 0.3609], ["Si", 0.9981, 0.4971, 0.9983], ["Si", 0.1633, 0.8269, 1.0], ["Si", 0.0046, 0.9997, 0.9982], ["Si", 0.1688, 0.3331, 0.0003], ["Si", 0.3309, 0.6649, 0.9999], ["Si", 0.3334, 0.1647, 0.9989], ["Si", 0.5019, 0.507, 1.0], ["Si", 0.666, 0.8281, 0.0001], ["Si", 0.5038, 0.9998, 0.0015], ["Si", 0.6653, 0.3343, 0.9984], ["Si", 0.8347, 0.6658, 0.9992], ["Si", 0.8269, 0.1615, 0.9989], ["C", 0.1645, 0.6627, 0.0146], ["C", 0.3336, 0.9976, 0.0135], ["C", 0.1682, 0.1657, 0.0142], ["C", 0.3337, 0.5002, 0.0149], ["C", 0.5005, 0.8311, 0.0146], ["C", 0.4986, 0.3353, 0.0128], ["C", 0.6687, 0.666, 0.015], ["C", 0.8338, 0.9978, 0.0126], ["C", 0.6671, 0.1689, 0.0148], ["C", 0.8322, 0.498, 0.0139], ["C", 0.0001, 0.8332, 0.0144], ["C", 0.9971, 0.3287, 0.0128], ["Si", 0.1659, 0.6657, 0.0579], ["Si", 0.3331, 0.9995, 0.0578], ["Si", 0.167, 0.1663, 0.0578], ["Si", 0.3335, 0.5, 0.0582], ["Si", 0.5, 0.8327, 0.0582], ["Si", 0.4997, 0.3339, 0.0574], ["Si", 0.6671, 0.6665, 0.0583], ["Si", 0.8337, 0.9996, 0.0574], ["Si", 0.6674, 0.1678, 0.0582], ["Si", 0.8332, 0.4996, 0.0575], ["Si", 0.9998, 0.8333, 0.0578], ["Si", 0.999, 0.3324, 0.0574], ["C", 0.1667, 0.5, 0.0725], ["C", 0.3333, 0.8333, 0.0725], ["C", 0.1667, 1.0, 0.0725], ["C", 0.3333, 0.3333, 0.0725], ["C", 0.5, 0.6667, 0.0725], ["C", 0.5, 0.1667, 0.0725], ["C", 0.6667, 0.5, 0.0725], ["C", 0.8333, 0.8333, 0.0725], ["C", 0.6667, 1.0, 0.0725], ["C", 0.8333, 0.3333, 0.0725], ["C", 0.0, 0.6667, 0.0725], ["C", 0.0, 0.1667, 0.0725], ["Si", 0.1667, 0.5, 0.1163], ["Si", 0.3333, 0.8333, 0.1163], ["Si", 0.1667, 1.0, 0.1163], ["Si", 0.3333, 0.3333, 0.1163], ["Si", 0.5, 0.6667, 0.1163], ["Si", 0.5, 0.1667, 0.1163], ["Si", 0.6667, 0.5, 0.1163], ["Si", 0.8333, 0.8333, 0.1163], ["Si", 0.6667, 1.0, 0.1163], ["Si", 0.8333, 0.3333, 0.1163], ["Si", 0.0, 0.6667, 0.1163], ["Si", 0.0, 0.1667, 0.1163], ["C", 0.1667, 0.6667, 0.1308], ["C", 0.3333, 0.0, 0.1308], ["C", 0.1667, 0.1667, 0.1308], ["C", 0.3333, 0.5, 0.1308], ["C", 0.5, 0.8333, 0.1308], ["C", 0.5, 0.3333, 0.1308], ["C", 0.6667, 0.6667, 0.1308], ["C", 0.8333, 0.0, 0.1308], ["C", 0.6667, 0.1667, 0.1308], ["C", 0.8333, 0.5, 0.1308], ["C", 0.0, 0.8333, 0.1308], ["C", 0.0, 0.3333, 0.1308], ["Si", 0.1667, 0.6667, 0.1744], ["Si", 0.3333, 0.0, 0.1744], ["Si", 0.1667, 0.1667, 0.1744], ["Si", 0.3333, 0.5, 0.1744], ["Si", 0.5, 0.8333, 0.1744], ["Si", 0.5, 0.3333, 0.1744], ["Si", 0.6667, 0.6667, 0.1744], ["Si", 0.8333, 0.0, 0.1744], ["Si", 0.6667, 0.1667, 0.1744], ["Si", 0.8333, 0.5, 0.1744], ["Si", 0.0, 0.8333, 0.1744], ["Si", 0.0, 0.3333, 0.1744], ["C", 1.0, 0.5, 0.1888], ["C", 0.1667, 0.8333, 0.1888], ["C", 0.0, 0.0, 0.1888], ["C", 0.1667, 0.3333, 0.1888], ["C", 0.3333, 0.6667, 0.1888], ["C", 0.3333, 0.1667, 0.1888], ["C", 0.5, 0.5, 0.1888], ["C", 0.6667, 0.8333, 0.1888], ["C", 0.5, 1.0, 0.1888], ["C", 0.6667, 0.3333, 0.1888], ["C", 0.8333, 0.6667, 0.1888], ["C", 0.8333, 0.1667, 0.1888], ["Si", 1.0, 0.5, 0.2325], ["Si", 0.1667, 0.8333, 0.2325], ["Si", 0.0, 0.0, 0.2325], ["Si", 0.1667, 0.3333, 0.2325], ["Si", 0.3333, 0.6667, 0.2325], ["Si", 0.3333, 0.1667, 0.2325], ["Si", 0.5, 0.5, 0.2325], ["Si", 0.6667, 0.8333, 0.2325], ["Si", 0.5, 1.0, 0.2325], ["Si", 0.6667, 0.3333, 0.2325], ["Si", 0.8333, 0.6667, 0.2325], ["Si", 0.8333, 0.1667, 0.2325], ["C", 0.1667, 0.6667, 0.2471], ["C", 0.3333, 0.0, 0.2471], ["C", 0.1667, 0.1667, 0.2471], ["C", 0.3333, 0.5, 0.2471], ["C", 0.5, 0.8333, 0.2471], ["C", 0.5, 0.3333, 0.2471], ["C", 0.6667, 0.6667, 0.2471], ["C", 0.8333, 0.0, 0.2471], ["C", 0.6667, 0.1667, 0.2471], ["C", 0.8333, 0.5, 0.2471], ["C", 0.0, 0.8333, 0.2471], ["C", 0.0, 0.3333, 0.2471], ["H", 0.1667, 0.6667, 0.2718], ["H", 0.3333, 0.0, 0.2718], ["H", 0.1667, 0.1667, 0.2718], ["H", 0.3333, 0.5, 0.2718], ["H", 0.5, 0.8333, 0.2718], ["H", 0.5, 0.3333, 0.2718], ["H", 0.6667, 0.6667, 0.2718], ["H", 0.8333, 0.0, 0.2718], ["H", 0.6667, 0.1667, 0.2718], ["H", 0.8333, 0.5, 0.2718], ["H", 0.0, 0.8333, 0.2718], ["H", 0.0, 0.3333, 0.2718], ["Sc", 0.1878, 0.213, 0.8287], ["O", 0.0872, 0.3487, 0.7694], ["O", 0.1956, 0.5747, 0.9001], ["O", 0.3412, 0.6732, 0.6723], ["B", 0.3301, 0.6737, 0.7451], ["Sc", 0.7385, 0.6625, 0.7591], ["O", 0.9356, 0.7512, 0.7825], ["O", 0.5298, 0.0069, 0.9638], ["Sc", 0.9039, 0.5697, 0.8077], ["O", 0.3346, 0.5504, 0.7305], ["O", 0.5031, 0.277, 0.7782], ["O", 0.2527, 0.93, 0.7913], ["O", 0.9765, 0.3569, 0.7232], ["O", 0.7443, 0.4112, 0.8458], ["B", 0.2513, 0.968, 0.8215], ["O", 0.1756, 0.8714, 0.8442], ["O", 0.5578, 0.5117, 0.7272], ["O", 0.3122, 0.977, 0.7279], ["O", 0.0025, 0.0117, 0.6729], ["B", 0.0815, 0.4397, 0.8907], ["O", 0.3422, 0.3348, 0.9171], ["O", 0.3351, 0.6687, 0.7791], ["O", 0.417, 0.0612, 0.9117], ["O", 0.1716, 0.1548, 0.786], ["O", 0.2619, 0.6675, 0.8308], ["O", 0.7384, 0.4737, 0.777], ["O", 0.5462, 0.5864, 0.7805], ["B", 0.8374, 0.6965, 0.7016], ["O", 0.4971, 0.9999, 0.6698], ["B", 0.4247, 0.4965, 0.8428], ["Sc", 0.095, 0.1791, 0.9292], ["O", 0.9002, 0.6551, 0.8512], ["O", 0.5584, 0.9605, 0.7804], ["O", 0.3302, 0.6567, 0.9627], ["Sc", 0.5006, 0.2733, 0.929], ["O", 0.5197, 0.6411, 0.8429], ["O", 0.1734, 0.3539, 0.6709], ["B", 0.8143, 0.528, 0.8678], ["O", 0.8005, 0.5196, 0.8985], ["O", 0.5306, 0.6745, 0.9158], ["O", 0.6341, 0.0427, 0.9156], ["O", 0.6489, 0.3269, 0.9607], ["O", 0.5794, 0.9079, 0.8316], ["Sc", 0.8206, 0.0194, 0.6993], ["B", 0.5876, 0.0122, 0.812], ["B", 0.0025, 0.2733, 0.7436], ["O", 0.3335, 0.1553, 0.9606], ["O", 0.4759, 0.8057, 0.7349], ["B", 0.022, 0.3445, 0.7974], ["O", 0.8856, 0.6253, 0.7209], ["O", 0.1139, 0.0424, 0.9001], ["O", 0.8334, 0.1694, 0.6712], ["O", 0.6537, 0.8066, 0.9618], ["O", 0.648, 0.3179, 0.7324], ["O", 0.7533, 0.8542, 0.7783], ["Sc", 0.1814, 0.0408, 0.6994], ["O", 0.1781, 0.3392, 0.9626], ["Sc", 0.9687, 0.9836, 0.7737], ["Sc", 0.5374, 0.6623, 0.7007], ["Sc", 0.3098, 0.1051, 0.7626], ["O", 0.3214, 0.2428, 0.7279], ["Sc", 0.2024, 0.9659, 0.9313], ["O", 0.6175, 0.1456, 0.8214], ["O", 0.8374, 0.6781, 0.6706], ["Sc", 0.1088, 0.7826, 0.7549], ["O", 0.2147, 0.685, 0.7303], ["O", 0.6733, 0.3511, 0.6713], ["O", 0.0639, 0.306, 0.8235], ["O", 0.0773, 0.3234, 0.9045], ["O", 0.0962, 0.7815, 0.9023], ["Sc", 0.5305, 0.2833, 0.8297], ["B", 0.5801, 0.9439, 0.7488], ["O", 0.9937, 0.4977, 0.961], ["Sc", 0.0095, 0.8649, 0.8708], ["B", 0.633, 0.3535, 0.7621], ["Sc", 0.5001, 0.338, 0.6989], ["O", 0.5025, 0.5038, 0.6699], ["O", 0.3366, 0.4308, 0.8689], ["B", 0.5719, 0.6794, 0.9461], ["O", 0.662, 0.8398, 0.6711], ["O", 0.1029, 0.6385, 0.7889], ["B", 0.6569, 0.0641, 0.9474], ["O", 0.0019, 0.5052, 0.6715], ["O", 0.807, 0.8699, 0.8721], ["Sc", 0.8479, 0.2763, 0.8434], ["O", 0.1497, 0.814, 0.9625], ["O", 0.4331, 0.8685, 0.8871], ["O", 0.325, 0.1132, 0.8299], ["O", 0.8363, 0.6655, 0.9619], ["Sc", 0.3516, 0.864, 0.6976], ["O", 0.3438, 0.179, 0.6698], ["O", 0.4872, 0.3231, 0.8778], ["Sc", 0.1637, 0.496, 0.6973], ["Sc", 0.5926, 0.8091, 0.8758], ["Sc", 0.833, 0.4096, 0.7042], ["B", 0.3896, 0.3606, 0.8873], ["Sc", 0.9507, 0.6194, 0.9339], ["O", 0.182, 0.8631, 0.6722], ["Sc", 0.2967, 0.5108, 0.9317], ["O", 0.0758, 0.9504, 0.7403], ["O", 0.9618, 0.1323, 0.739], ["O", 0.0262, 0.0133, 0.9606], ["Sc", 0.5578, 0.7584, 0.7989], ["Sc", 0.3873, 0.425, 0.759], ["O", 0.9966, 0.0175, 0.8386], ["B", 0.4905, 0.9901, 0.9053], ["O", 0.6825, 0.0319, 0.73], ["O", 0.9065, 0.3668, 0.8003], ["O", 0.9884, 0.4397, 0.8697], ["O", 0.8289, 0.0935, 0.8581], ["B", 0.8769, 0.0003, 0.8556], ["O", 0.5103, 0.5414, 0.9612], ["O", 0.793, 0.135, 0.9604], ["B", 0.2304, 0.6591, 0.8008], ["O", 0.7751, 0.7712, 0.7153], ["O", 0.4023, 0.3953, 0.8206], ["Sc", 0.2226, 0.7361, 0.8708]]}, "structure_after_r2scan": {"lattice_angstrom": [[9.228, 5.328, 0.0], [-9.228, 5.328, 0.0], [0.0, 0.0, 43.312]], "sites_fractional": [["Si", 0.0, 0.5005, 0.6333], ["Si", 0.1691, 0.8383, 0.6339], ["Si", 0.0, 0.0024, 0.6344], ["Si", 0.1673, 0.3348, 0.6334], ["Si", 0.3355, 0.6675, 0.6332], ["Si", 0.3345, 0.1675, 0.6318], ["Si", 0.4998, 0.4999, 0.6318], ["Si", 0.665, 0.8341, 0.6332], ["Si", 0.5005, 0.0015, 0.6328], ["Si", 0.6676, 0.335, 0.6325], ["Si", 0.8344, 0.669, 0.6328], ["Si", 0.8327, 0.1686, 0.6338], ["C", 0.1677, 0.6689, 0.6199], ["C", 0.334, 0.0013, 0.6179], ["C", 0.1664, 0.1674, 0.6189], ["C", 0.3339, 0.5012, 0.6183], ["C", 0.4999, 0.8337, 0.6183], ["C", 0.5011, 0.3344, 0.618], ["C", 0.6674, 0.6681, 0.6186], ["C", 0.8333, 0.0011, 0.6195], ["C", 0.6673, 0.1685, 0.6186], ["C", 0.8345, 0.5022, 0.6187], ["C", 0.0011, 0.8359, 0.6194], ["C", 0.9999, 0.3342, 0.6187], ["Si", 0.1669, 0.6672, 0.5753], ["Si", 0.3332, 0.9999, 0.5746], ["Si", 0.1661, 0.1665, 0.575], ["Si", 0.3333, 0.5003, 0.5747], ["Si", 0.4998, 0.8331, 0.5748], ["Si", 0.5002, 0.3333, 0.5744], ["Si", 0.6668, 0.667, 0.5748], ["Si", 0.8334, 0.0002, 0.5752], ["Si", 0.6668, 0.1669, 0.5749], ["Si", 0.8336, 0.5002, 0.5748], ["Si", 0.0004, 0.8341, 0.5752], ["Si", 0.9997, 0.3332, 0.575], ["C", 0.1667, 0.5, 0.5602], ["C", 0.3333, 0.8333, 0.5602], ["C", 0.1667, 1.0, 0.5602], ["C", 0.3333, 0.3333, 0.5602], ["C", 0.5, 0.6667, 0.5602], ["C", 0.5, 0.1667, 0.5602], ["C", 0.6667, 0.5, 0.5602], ["C", 0.8333, 0.8333, 0.5602], ["C", 0.6667, 1.0, 0.5602], ["C", 0.8333, 0.3333, 0.5602], ["C", 0.0, 0.6667, 0.5602], ["C", 0.0, 0.1667, 0.5602], ["Si", 0.1667, 0.5, 0.5165], ["Si", 0.3333, 0.8333, 0.5165], ["Si", 0.1667, 1.0, 0.5165], ["Si", 0.3333, 0.3333, 0.5165], ["Si", 0.5, 0.6667, 0.5165], ["Si", 0.5, 0.1667, 0.5165], ["Si", 0.6667, 0.5, 0.5165], ["Si", 0.8333, 0.8333, 0.5165], ["Si", 0.6667, 1.0, 0.5165], ["Si", 0.8333, 0.3333, 0.5165], ["Si", 0.0, 0.6667, 0.5165], ["Si", 0.0, 0.1667, 0.5165], ["C", 0.1667, 0.6667, 0.5019], ["C", 0.3333, 0.0, 0.5019], ["C", 0.1667, 0.1667, 0.5019], ["C", 0.3333, 0.5, 0.5019], ["C", 0.5, 0.8333, 0.5019], ["C", 0.5, 0.3333, 0.5019], ["C", 0.6667, 0.6667, 0.5019], ["C", 0.8333, 0.0, 0.5019], ["C", 0.6667, 0.1667, 0.5019], ["C", 0.8333, 0.5, 0.5019], ["C", 0.0, 0.8333, 0.5019], ["C", 0.0, 0.3333, 0.5019], ["Si", 0.1667, 0.6667, 0.4583], ["Si", 0.3333, 0.0, 0.4583], ["Si", 0.1667, 0.1667, 0.4583], ["Si", 0.3333, 0.5, 0.4583], ["Si", 0.5, 0.8333, 0.4583], ["Si", 0.5, 0.3333, 0.4583], ["Si", 0.6667, 0.6667, 0.4583], ["Si", 0.8333, 0.0, 0.4583], ["Si", 0.6667, 0.1667, 0.4583], ["Si", 0.8333, 0.5, 0.4583], ["Si", 0.0, 0.8333, 0.4583], ["Si", 0.0, 0.3333, 0.4583], ["C", 1.0, 0.5, 0.4439], ["C", 0.1667, 0.8333, 0.4439], ["C", 0.0, 0.0, 0.4439], ["C", 0.1667, 0.3333, 0.4439], ["C", 0.3333, 0.6667, 0.4439], ["C", 0.3333, 0.1667, 0.4439], ["C", 0.5, 0.5, 0.4439], ["C", 0.6667, 0.8333, 0.4439], ["C", 0.5, 1.0, 0.4439], ["C", 0.6667, 0.3333, 0.4439], ["C", 0.8333, 0.6667, 0.4439], ["C", 0.8333, 0.1667, 0.4439], ["Si", 1.0, 0.5, 0.4002], ["Si", 0.1667, 0.8333, 0.4002], ["Si", 0.0, 0.0, 0.4002], ["Si", 0.1667, 0.3333, 0.4002], ["Si", 0.3333, 0.6667, 0.4002], ["Si", 0.3333, 0.1667, 0.4002], ["Si", 0.5, 0.5, 0.4002], ["Si", 0.6667, 0.8333, 0.4002], ["Si", 0.5, 1.0, 0.4002], ["Si", 0.6667, 0.3333, 0.4002], ["Si", 0.8333, 0.6667, 0.4002], ["Si", 0.8333, 0.1667, 0.4002], ["C", 0.1667, 0.6667, 0.3856], ["C", 0.3333, 0.0, 0.3856], ["C", 0.1667, 0.1667, 0.3856], ["C", 0.3333, 0.5, 0.3856], ["C", 0.5, 0.8333, 0.3856], ["C", 0.5, 0.3333, 0.3856], ["C", 0.6667, 0.6667, 0.3856], ["C", 0.8333, 0.0, 0.3856], ["C", 0.6667, 0.1667, 0.3856], ["C", 0.8333, 0.5, 0.3856], ["C", 0.0, 0.8333, 0.3856], ["C", 0.0, 0.3333, 0.3856], ["H", 0.1667, 0.6667, 0.3609], ["H", 0.3333, 0.0, 0.3609], ["H", 0.1667, 0.1667, 0.3609], ["H", 0.3333, 0.5, 0.3609], ["H", 0.5, 0.8333, 0.3609], ["H", 0.5, 0.3333, 0.3609], ["H", 0.6667, 0.6667, 0.3609], ["H", 0.8333, 0.0, 0.3609], ["H", 0.6667, 0.1667, 0.3609], ["H", 0.8333, 0.5, 0.3609], ["H", 0.0, 0.8333, 0.3609], ["H", 0.0, 0.3333, 0.3609], ["Si", 0.9972, 0.4969, 0.9985], ["Si", 0.162, 0.8268, 0.9999], ["Si", 0.0035, 0.0007, 0.9979], ["Si", 0.1659, 0.3316, 0.9995], ["Si", 0.3312, 0.666, 0.0003], ["Si", 0.3325, 0.163, 0.999], ["Si", 0.5021, 0.5057, 0.0009], ["Si", 0.666, 0.8281, 0.0007], ["Si", 0.5031, 0.9987, 0.0016], ["Si", 0.6642, 0.3329, 0.9985], ["Si", 0.8335, 0.6657, 0.9996], ["Si", 0.8257, 0.1608, 0.9989], ["C", 0.164, 0.6629, 0.0145], ["C", 0.3328, 0.9964, 0.0135], ["C", 0.1677, 0.1661, 0.0138], ["C", 0.332, 0.4986, 0.0144], ["C", 0.5006, 0.8312, 0.0148], ["C", 0.4978, 0.3339, 0.0129], ["C", 0.6682, 0.6657, 0.0155], ["C", 0.8335, 0.998, 0.0127], ["C", 0.6663, 0.1681, 0.0148], ["C", 0.8314, 0.4976, 0.0138], ["C", 0.9992, 0.8338, 0.0141], ["C", 0.9962, 0.3283, 0.0126], ["Si", 0.1658, 0.6658, 0.0579], ["Si", 0.3329, 0.9991, 0.0577], ["Si", 0.1669, 0.1664, 0.0576], ["Si", 0.3329, 0.4993, 0.0581], ["Si", 0.5, 0.8327, 0.0583], ["Si", 0.4995, 0.3336, 0.0575], ["Si", 0.6671, 0.6664, 0.0585], ["Si", 0.8337, 0.9996, 0.0574], ["Si", 0.6673, 0.1677, 0.0581], ["Si", 0.8329, 0.4994, 0.0575], ["Si", 0.9997, 0.8336, 0.0577], ["Si", 0.9987, 0.3321, 0.0573], ["C", 0.1667, 0.5, 0.0725], ["C", 0.3333, 0.8333, 0.0725], ["C", 0.1667, 1.0, 0.0725], ["C", 0.3333, 0.3333, 0.0725], ["C", 0.5, 0.6667, 0.0725], ["C", 0.5, 0.1667, 0.0725], ["C", 0.6667, 0.5, 0.0725], ["C", 0.8333, 0.8333, 0.0725], ["C", 0.6667, 1.0, 0.0725], ["C", 0.8333, 0.3333, 0.0725], ["C", 0.0, 0.6667, 0.0725], ["C", 0.0, 0.1667, 0.0725], ["Si", 0.1667, 0.5, 0.1163], ["Si", 0.3333, 0.8333, 0.1163], ["Si", 0.1667, 1.0, 0.1163], ["Si", 0.3333, 0.3333, 0.1163], ["Si", 0.5, 0.6667, 0.1163], ["Si", 0.5, 0.1667, 0.1163], ["Si", 0.6667, 0.5, 0.1163], ["Si", 0.8333, 0.8333, 0.1163], ["Si", 0.6667, 1.0, 0.1163], ["Si", 0.8333, 0.3333, 0.1163], ["Si", 0.0, 0.6667, 0.1163], ["Si", 0.0, 0.1667, 0.1163], ["C", 0.1667, 0.6667, 0.1308], ["C", 0.3333, 0.0, 0.1308], ["C", 0.1667, 0.1667, 0.1308], ["C", 0.3333, 0.5, 0.1308], ["C", 0.5, 0.8333, 0.1308], ["C", 0.5, 0.3333, 0.1308], ["C", 0.6667, 0.6667, 0.1308], ["C", 0.8333, 0.0, 0.1308], ["C", 0.6667, 0.1667, 0.1308], ["C", 0.8333, 0.5, 0.1308], ["C", 0.0, 0.8333, 0.1308], ["C", 0.0, 0.3333, 0.1308], ["Si", 0.1667, 0.6667, 0.1744], ["Si", 0.3333, 0.0, 0.1744], ["Si", 0.1667, 0.1667, 0.1744], ["Si", 0.3333, 0.5, 0.1744], ["Si", 0.5, 0.8333, 0.1744], ["Si", 0.5, 0.3333, 0.1744], ["Si", 0.6667, 0.6667, 0.1744], ["Si", 0.8333, 0.0, 0.1744], ["Si", 0.6667, 0.1667, 0.1744], ["Si", 0.8333, 0.5, 0.1744], ["Si", 0.0, 0.8333, 0.1744], ["Si", 0.0, 0.3333, 0.1744], ["C", 1.0, 0.5, 0.1888], ["C", 0.1667, 0.8333, 0.1888], ["C", 0.0, 0.0, 0.1888], ["C", 0.1667, 0.3333, 0.1888], ["C", 0.3333, 0.6667, 0.1888], ["C", 0.3333, 0.1667, 0.1888], ["C", 0.5, 0.5, 0.1888], ["C", 0.6667, 0.8333, 0.1888], ["C", 0.5, 1.0, 0.1888], ["C", 0.6667, 0.3333, 0.1888], ["C", 0.8333, 0.6667, 0.1888], ["C", 0.8333, 0.1667, 0.1888], ["Si", 1.0, 0.5, 0.2325], ["Si", 0.1667, 0.8333, 0.2325], ["Si", 0.0, 0.0, 0.2325], ["Si", 0.1667, 0.3333, 0.2325], ["Si", 0.3333, 0.6667, 0.2325], ["Si", 0.3333, 0.1667, 0.2325], ["Si", 0.5, 0.5, 0.2325], ["Si", 0.6667, 0.8333, 0.2325], ["Si", 0.5, 1.0, 0.2325], ["Si", 0.6667, 0.3333, 0.2325], ["Si", 0.8333, 0.6667, 0.2325], ["Si", 0.8333, 0.1667, 0.2325], ["C", 0.1667, 0.6667, 0.2471], ["C", 0.3333, 0.0, 0.2471], ["C", 0.1667, 0.1667, 0.2471], ["C", 0.3333, 0.5, 0.2471], ["C", 0.5, 0.8333, 0.2471], ["C", 0.5, 0.3333, 0.2471], ["C", 0.6667, 0.6667, 0.2471], ["C", 0.8333, 0.0, 0.2471], ["C", 0.6667, 0.1667, 0.2471], ["C", 0.8333, 0.5, 0.2471], ["C", 0.0, 0.8333, 0.2471], ["C", 0.0, 0.3333, 0.2471], ["H", 0.1667, 0.6667, 0.2718], ["H", 0.3333, 0.0, 0.2718], ["H", 0.1667, 0.1667, 0.2718], ["H", 0.3333, 0.5, 0.2718], ["H", 0.5, 0.8333, 0.2718], ["H", 0.5, 0.3333, 0.2718], ["H", 0.6667, 0.6667, 0.2718], ["H", 0.8333, 0.0, 0.2718], ["H", 0.6667, 0.1667, 0.2718], ["H", 0.8333, 0.5, 0.2718], ["H", 0.0, 0.8333, 0.2718], ["H", 0.0, 0.3333, 0.2718], ["Sc", 0.1869, 0.1977, 0.8284], ["O", 0.0624, 0.3195, 0.7719], ["O", 0.2209, 0.5606, 0.9015], ["O", 0.3368, 0.6647, 0.6723], ["B", 0.3256, 0.6549, 0.7453], ["Sc", 0.7369, 0.6443, 0.759], ["O", 0.9318, 0.7312, 0.783], ["O", 0.5298, 0.0052, 0.9639], ["Sc", 0.8991, 0.5527, 0.8094], ["O", 0.3269, 0.5302, 0.7309], ["O", 0.5015, 0.2581, 0.7781], ["O", 0.2424, 0.912, 0.7915], ["O", 0.9743, 0.3427, 0.7239], ["O", 0.7424, 0.386, 0.8495], ["B", 0.2393, 0.9468, 0.8219], ["O", 0.1582, 0.8469, 0.8439], ["O", 0.5541, 0.4966, 0.7271], ["O", 0.3094, 0.9616, 0.7281], ["O", 0.0004, 0.0055, 0.6731], ["B", 0.0952, 0.4483, 0.8899], ["O", 0.3282, 0.3206, 0.9167], ["O", 0.3309, 0.6498, 0.7791], ["O", 0.4057, 0.0457, 0.9121], ["O", 0.1734, 0.1465, 0.7852], ["O", 0.277, 0.6731, 0.8309], ["O", 0.7372, 0.4539, 0.7777], ["O", 0.5441, 0.5686, 0.7801], ["B", 0.8343, 0.6813, 0.7017], ["O", 0.4946, 0.994, 0.67], ["B", 0.4209, 0.4732, 0.8417], ["Sc", 0.0746, 0.1749, 0.9269], ["O", 0.8687, 0.6366, 0.8516], ["O", 0.5543, 0.9381, 0.7802], ["O", 0.3346, 0.6614, 0.9631], ["Sc", 0.4958, 0.2602, 0.9294], ["O", 0.5139, 0.6178, 0.8427], ["O", 0.1714, 0.3459, 0.6708], ["B", 0.7987, 0.5103, 0.8692], ["O", 0.7917, 0.5053, 0.9], ["O", 0.5433, 0.6716, 0.9164], ["O", 0.6311, 0.0442, 0.9154], ["O", 0.6464, 0.3231, 0.9607], ["O", 0.5822, 0.89, 0.8316], ["Sc", 0.8177, 0.0102, 0.6986], ["B", 0.5781, 0.9893, 0.8121], ["B", 0.9913, 0.254, 0.7446], ["O", 0.3327, 0.15, 0.9607], ["O", 0.4736, 0.7854, 0.7348], ["B", 0.017, 0.3313, 0.8007], ["O", 0.8794, 0.6069, 0.7207], ["O", 0.0962, 0.0347, 0.8994], ["O", 0.8284, 0.1663, 0.6718], ["O", 0.6596, 0.8076, 0.9623], ["O", 0.646, 0.3034, 0.7322], ["O", 0.7517, 0.836, 0.7783], ["Sc", 0.1778, 0.0278, 0.6994], ["O", 0.1705, 0.3357, 0.9611], ["Sc", 0.9666, 0.9703, 0.7739], ["Sc", 0.5372, 0.6511, 0.7011], ["Sc", 0.3087, 0.0879, 0.7626], ["O", 0.3201, 0.2268, 0.728], ["Sc", 0.1914, 0.9631, 0.9312], ["O", 0.5864, 0.1126, 0.8211], ["O", 0.8373, 0.6705, 0.6705], ["Sc", 0.1028, 0.7632, 0.7557], ["O", 0.2123, 0.6706, 0.7308], ["O", 0.6693, 0.3423, 0.6708], ["O", 0.0817, 0.3133, 0.8262], ["O", 0.0322, 0.3047, 0.8967], ["O", 0.086, 0.773, 0.9022], ["Sc", 0.5264, 0.2574, 0.8303], ["B", 0.5763, 0.9238, 0.7488], ["O", 0.9916, 0.4966, 0.9611], ["Sc", 0.9951, 0.8482, 0.8701], ["B", 0.6318, 0.3352, 0.7623], ["Sc", 0.4973, 0.3264, 0.6985], ["O", 0.5007, 0.4964, 0.67], ["O", 0.3259, 0.404, 0.8668], ["B", 0.5851, 0.6808, 0.9466], ["O", 0.66, 0.8315, 0.6715], ["O", 0.1, 0.6201, 0.7908], ["B", 0.6556, 0.0636, 0.9472], ["O", 0.9988, 0.4951, 0.6717], ["O", 0.798, 0.8631, 0.87], ["Sc", 0.8854, 0.2898, 0.8523], ["O", 0.1452, 0.8138, 0.9624], ["O", 0.4312, 0.8568, 0.8878], ["O", 0.3135, 0.0913, 0.831], ["O", 0.8308, 0.6645, 0.9621], ["Sc", 0.3504, 0.8526, 0.6973], ["O", 0.3387, 0.1703, 0.6698], ["O", 0.4805, 0.3062, 0.8791], ["Sc", 0.1604, 0.4852, 0.6974], ["Sc", 0.58, 0.788, 0.8742], ["Sc", 0.8262, 0.3847, 0.7029], ["B", 0.3792, 0.3412, 0.8871], ["Sc", 0.9425, 0.6136, 0.9346], ["O", 0.1813, 0.8559, 0.6722], ["Sc", 0.3198, 0.5143, 0.9355], ["O", 0.0727, 0.9338, 0.7408], ["O", 0.9562, 0.1151, 0.7386], ["O", 0.0253, 0.0185, 0.9599], ["Sc", 0.5544, 0.7389, 0.7987], ["Sc", 0.3847, 0.4058, 0.7589], ["O", 0.9886, 0.9998, 0.8353], ["B", 0.4844, 0.9797, 0.9054], ["O", 0.6768, 0.0147, 0.7299], ["O", 0.902, 0.3511, 0.8068], ["O", 0.0303, 0.4959, 0.8687], ["O", 0.8317, 0.089, 0.8533], ["B", 0.8705, 0.9887, 0.8522], ["O", 0.5141, 0.541, 0.9618], ["O", 0.7931, 0.1342, 0.96], ["B", 0.2323, 0.6482, 0.8015], ["O", 0.7714, 0.7552, 0.7157], ["O", 0.4045, 0.3744, 0.8197], ["Sc", 0.2119, 0.7169, 0.8713]]}, "definitions": "The barrier for holes is the channel's valence edge less the insulator's, and that for electrons is the insulator's conduction edge less the channel's. By our own rule, the glass's valence edge passes over one filled level for every 20 anions, which in oxides usually puts it 0.2 to 0.7 eV under the highest, and with nitrogen can put it further. Its conduction edge passes over up to as many empty levels that are spread over fewer than ten atoms.", "run_times": ["r²SCAN and HSE06 on the channel's crystal (8 atoms): 8 s on 16 vCPUs (Intel Xeon).", "melt, quench and vibrations of the glass with PET-MAD, 6 runs (115 atoms): 1,455 to 3,035 s each on 4 vCPUs (AMD EPYC, Intel Xeon).", "r²SCAN relaxation of the glass in the DFT code, 6 runs (115 atoms): 181 to 1,124 s each on 16 vCPUs (AMD EPYC, Intel Xeon).", "levels of the glass in the DFT code, once with HSE06 and twice with dielectric-dependent PBE0, 6 runs (115 atoms): 339 to 747 s each on 16 vCPUs (AMD EPYC, Intel Xeon).", "melt and quench of the insulator on the channel with PET-MAD, 10 runs (285 atoms): 635 to 2,278 s each on 16 vCPUs (AMD EPYC, Intel Xeon).", "r²SCAN relaxation of the stack in the DFT code, 10 runs (381 atoms): 304 to 565 s each on 16 vCPUs (AMD EPYC, Intel Xeon)."]}